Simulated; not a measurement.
{"material": "amorphous Si₀.₅Y₀.₅O₁.₀₇N₀.₄₆ on GaN", "family": "amorphous insulators on GaN and silicon carbide", "design": {"channel": "GaN", "host": "Si", "guest": "Y", "share": 0.5, "nitrogen": 0.3}, "what": "one periodic stack of amorphous Si₀.₅Y₀.₅O₁.₀₇N₀.₄₆ and GaN(0001), with two interfaces", "formula": "Ga120Y23H18N143O55Si23", "method": "Quenched from the melt with the learned potential PET-MAD, and partly relaxed in r²SCAN with the channel's inner planes held. The barriers use this stack's line-up, HSE06 edges for the channel, and dielectric-dependent PBE0 edges for the vibrating glass. The channel is two mirrored halves, whose backs are capped with hydrogen and face each other across a gap.", "check_against_measurements": {"summary": "Barriers for holes were compared with 18 photoemission values from three groups, mostly of simple oxides on GaN. A change of insulator within one group's values was 0.63 eV off, against 1.03 eV for predicting no change, but among the metal oxides alone it was hardly better than predicting no change. Barriers for electrons failed the same check (1.6 eV off, no better than no change), and oxynitrides, the interface's own dipole and the other properties are unchecked.", "properties": {"barrier for holes": {"bar": "missed, with an error in a change of 0.63 eV, where 0.5 was allowed and predicting no change gives 1.03", "least_change_taken_as_resolved": "0.65 eV"}}, "failed": {"barrier for electrons": "an error in a change of 1.63 eV, against a bar of 0.50 and 1.60 for predicting no change"}}, "known_limit": "Against 12 measured cases on GaN and SiC, ten of this method's conduction edges were within about 0.8 eV, as often high as low. MgO's was about 3 eV too low, and that of an oxide of Al and Ti 1.5 eV too high. So a change in the barrier for electrons between insulators was no better than predicting none.", "caveats": ["By our own rule, a cell is partly crystallised if its cations' strongest Bragg peak is over half a perfect crystal's. Glassy ones have 0.15 to 0.4 of it, and some lie between.", "The hybrid's gaps of these glasses can miss those of real films by about 2 eV either way. Silica's is 9.9 eV against a measured 8.9 (Afanas'ev and Stesmans, 2000), and MgO's barriers on GaN are 2.3 eV for holes and 0.1 for electrons, against a measured 1.2 and 2.8 (Supardan and colleagues, 2019)."], "against_photoemission": "This very pair wasn't compared. In the check's SiO₂ on GaN, the barrier for holes is within 0.1 eV of the median of 2 series of measurements (whose values span 1.2 eV). Nitrogen moves the valence edge, and this design may miss by another amount.", "quench_ps": 13.8, "partly_crystallised": false, "strongest_bragg_peak_of_the_cations": 0.196, "barriers_ev": {"electrons": 2.427, "holes": -0.283}, "r2scan_gap_at_one_k_point_ev": 0.75, "largest_force_left_ev_angstrom": 0.19, "structure_from_learned_potential": {"lattice_angstrom": [[9.567, 5.524, 0.0], [-9.567, 5.524, 0.0], [0.0, 0.0, 46.853]], "sites_fractional": [["Ga", 0.9997, 0.5012, 0.5973], ["Ga", 0.1737, 0.8354, 0.5988], ["Ga", 0.0119, 0.0013, 0.5982], ["Ga", 0.1639, 0.33, 0.5973], ["Ga", 0.3313, 0.6679, 0.5993], ["Ga", 0.3407, 0.1698, 0.5942], ["Ga", 0.492, 0.4961, 0.6039], ["Ga", 0.6668, 0.8322, 0.5948], ["Ga", 0.5033, 0.9976, 0.6041], ["Ga", 0.6717, 0.3374, 0.5999], ["Ga", 0.8316, 0.6659, 0.5978], ["Ga", 0.8342, 0.1651, 0.5986], ["N", 0.166, 0.668, 0.5847], ["N", 0.3416, 0.9998, 0.5851], ["N", 0.1704, 0.1669, 0.5836], ["N", 0.3322, 0.4999, 0.586], ["N", 0.4988, 0.8338, 0.5851], ["N", 0.5071, 0.341, 0.5859], ["N", 0.6616, 0.6605, 0.5859], ["N", 0.8422, 0.0009, 0.5852], ["N", 0.6664, 0.1668, 0.5873], ["N", 0.8322, 0.5007, 0.5842], ["N", 0.0027, 0.8316, 0.586], ["N", 0.9971, 0.3323, 0.5848], ["Ga", 0.1669, 0.667, 0.5432], ["Ga", 0.3353, 0.999, 0.5435], ["Ga", 0.1666, 0.1667, 0.5423], ["Ga", 0.3344, 0.5007, 0.5441], ["Ga", 0.4986, 0.8339, 0.5436], ["Ga", 0.5025, 0.3364, 0.5437], ["Ga", 0.665, 0.6643, 0.5437], ["Ga", 0.8353, 0.0008, 0.5431], ["Ga", 0.6654, 0.1661, 0.5445], ["Ga", 0.8327, 0.4995, 0.543], ["Ga", 0.0006, 0.833, 0.5434], ["Ga", 0.9993, 0.3331, 0.5431], ["N", 0.0, 0.5, 0.5298], ["N", 0.1667, 0.8333, 0.5298], ["N", 0.0, 0.0, 0.5298], ["N", 0.1667, 0.3333, 0.5298], ["N", 0.3333, 0.6667, 0.5298], ["N", 0.3333, 0.1667, 0.5298], ["N", 0.5, 0.5, 0.5298], ["N", 0.6667, 0.8333, 0.5298], ["N", 0.5, 0.0, 0.5298], ["N", 0.6667, 0.3333, 0.5298], ["N", 0.8333, 0.6667, 0.5298], ["N", 0.8333, 0.1667, 0.5298], ["Ga", 0.0, 0.5, 0.488], ["Ga", 0.1667, 0.8333, 0.488], ["Ga", 0.0, 0.0, 0.488], ["Ga", 0.1667, 0.3333, 0.488], ["Ga", 0.3333, 0.6667, 0.488], ["Ga", 0.3333, 0.1667, 0.488], ["Ga", 0.5, 0.5, 0.488], ["Ga", 0.6667, 0.8333, 0.488], ["Ga", 0.5, 0.0, 0.488], ["Ga", 0.6667, 0.3333, 0.488], ["Ga", 0.8333, 0.6667, 0.488], ["Ga", 0.8333, 0.1667, 0.488], ["N", 0.1667, 0.6667, 0.4743], ["N", 0.3333, 1.0, 0.4743], ["N", 0.1667, 0.1667, 0.4743], ["N", 0.3333, 0.5, 0.4743], ["N", 0.5, 0.8333, 0.4743], ["N", 0.5, 0.3333, 0.4743], ["N", 0.6667, 0.6667, 0.4743], ["N", 0.8333, 1.0, 0.4743], ["N", 0.6667, 0.1667, 0.4743], ["N", 0.8333, 0.5, 0.4743], ["N", 0.0, 0.8333, 0.4743], ["N", 1.0, 0.3333, 0.4743], ["Ga", 0.1667, 0.6667, 0.4325], ["Ga", 0.3333, 1.0, 0.4325], ["Ga", 0.1667, 0.1667, 0.4325], ["Ga", 0.3333, 0.5, 0.4325], ["Ga", 0.5, 0.8333, 0.4325], ["Ga", 0.5, 0.3333, 0.4325], ["Ga", 0.6667, 0.6667, 0.4325], ["Ga", 0.8333, 1.0, 0.4325], ["Ga", 0.6667, 0.1667, 0.4325], ["Ga", 0.8333, 0.5, 0.4325], ["Ga", 0.0, 0.8333, 0.4325], ["Ga", 1.0, 0.3333, 0.4325], ["N", 0.0, 0.5, 0.4189], ["N", 0.1667, 0.8333, 0.4189], ["N", 0.0, 0.0, 0.4189], ["N", 0.1667, 0.3333, 0.4189], ["N", 0.3333, 0.6667, 0.4189], ["N", 0.3333, 0.1667, 0.4189], ["N", 0.5, 0.5, 0.4189], ["N", 0.6667, 0.8333, 0.4189], ["N", 0.5, 0.0, 0.4189], ["N", 0.6667, 0.3333, 0.4189], ["N", 0.8333, 0.6667, 0.4189], ["N", 0.8333, 0.1667, 0.4189], ["Ga", 0.0, 0.5, 0.3771], ["Ga", 0.1667, 0.8333, 0.3771], ["Ga", 0.0, 0.0, 0.3771], ["Ga", 0.1667, 0.3333, 0.3771], ["Ga", 0.3333, 0.6667, 0.3771], ["Ga", 0.3333, 0.1667, 0.3771], ["Ga", 0.5, 0.5, 0.3771], ["Ga", 0.6667, 0.8333, 0.3771], ["Ga", 0.5, 0.0, 0.3771], ["Ga", 0.6667, 0.3333, 0.3771], ["Ga", 0.8333, 0.6667, 0.3771], ["Ga", 0.8333, 0.1667, 0.3771], ["N", 0.1667, 0.6667, 0.3635], ["N", 0.3333, 1.0, 0.3635], ["N", 0.1667, 0.1667, 0.3635], ["N", 0.3333, 0.5, 0.3635], ["N", 0.5, 0.8333, 0.3635], ["N", 0.5, 0.3333, 0.3635], ["N", 0.6667, 0.6667, 0.3635], ["N", 0.8333, 1.0, 0.3635], ["N", 0.6667, 0.1667, 0.3635], ["N", 0.8333, 0.5, 0.3635], ["N", 0.0, 0.8333, 0.3635], ["N", 1.0, 0.3333, 0.3635], ["H", 0.3333, 1.0, 0.3417], ["H", 0.1667, 0.1667, 0.3417], ["H", 0.3333, 0.5, 0.3417], ["H", 0.5, 0.8333, 0.3417], ["H", 0.6667, 0.6667, 0.3417], ["H", 0.6667, 0.1667, 0.3417], ["H", 0.8333, 0.5, 0.3417], ["H", 0.0, 0.8333, 0.3417], ["H", 1.0, 0.3333, 0.3417], ["Ga", 0.9966, 0.4986, 0.0014], ["Ga", 0.1674, 0.8322, 0.0016], ["Ga", 0.0025, 0.9986, 0.9947], ["Ga", 0.166, 0.3295, 0.0063], ["Ga", 0.3319, 0.6657, 0.0007], ["Ga", 0.336, 0.1657, 0.0012], ["Ga", 0.4979, 0.494, 0.9987], ["Ga", 0.6605, 0.8269, 0.9971], ["Ga", 0.4949, 0.9987, 0.0012], ["Ga", 0.6701, 0.3346, 0.9987], ["Ga", 0.8306, 0.6639, 0.0072], ["Ga", 0.8235, 0.1537, 0.9985], ["N", 0.1638, 0.6616, 0.0145], ["N", 0.3297, 0.9958, 0.0153], ["N", 0.1626, 0.1618, 0.0139], ["N", 0.3322, 0.4984, 0.0136], ["N", 0.4963, 0.8296, 0.0142], ["N", 0.5042, 0.3342, 0.0143], ["N", 0.6629, 0.6634, 0.0132], ["N", 0.8341, 0.9927, 0.012], ["N", 0.6664, 0.1667, 0.0136], ["N", 0.8352, 0.4998, 0.0155], ["N", 0.999, 0.8333, 0.0128], ["N", 0.9944, 0.3276, 0.0111], ["Ga", 0.167, 0.6665, 0.056], ["Ga", 0.3338, 0.9998, 0.0562], ["Ga", 0.1658, 0.1639, 0.0559], ["Ga", 0.335, 0.5013, 0.056], ["Ga", 0.5002, 0.8334, 0.0554], ["Ga", 0.5011, 0.3337, 0.0553], ["Ga", 0.6643, 0.6669, 0.0557], ["Ga", 0.8338, 0.9983, 0.054], ["Ga", 0.6666, 0.1669, 0.0551], ["Ga", 0.8328, 0.4983, 0.0569], ["Ga", 0.0015, 0.8358, 0.0557], ["Ga", 0.9975, 0.3318, 0.0557], ["N", 0.0, 0.5, 0.0691], ["N", 0.1667, 0.8333, 0.0691], ["N", 0.0, 0.0, 0.0691], ["N", 0.1667, 0.3333, 0.0691], ["N", 0.3333, 0.6667, 0.0691], ["N", 0.3333, 0.1667, 0.0691], ["N", 0.5, 0.5, 0.0691], ["N", 0.6667, 0.8333, 0.0691], ["N", 0.5, 0.0, 0.0691], ["N", 0.6667, 0.3333, 0.0691], ["N", 0.8333, 0.6667, 0.0691], ["N", 0.8333, 0.1667, 0.0691], ["Ga", 0.0, 0.5, 0.1109], ["Ga", 0.1667, 0.8333, 0.1109], ["Ga", 0.0, 0.0, 0.1109], ["Ga", 0.1667, 0.3333, 0.1109], ["Ga", 0.3333, 0.6667, 0.1109], ["Ga", 0.3333, 0.1667, 0.1109], ["Ga", 0.5, 0.5, 0.1109], ["Ga", 0.6667, 0.8333, 0.1109], ["Ga", 0.5, 0.0, 0.1109], ["Ga", 0.6667, 0.3333, 0.1109], ["Ga", 0.8333, 0.6667, 0.1109], ["Ga", 0.8333, 0.1667, 0.1109], ["N", 0.1667, 0.6667, 0.1245], ["N", 0.3333, 1.0, 0.1245], ["N", 0.1667, 0.1667, 0.1245], ["N", 0.3333, 0.5, 0.1245], ["N", 0.5, 0.8333, 0.1245], ["N", 0.5, 0.3333, 0.1245], ["N", 0.6667, 0.6667, 0.1245], ["N", 0.8333, 1.0, 0.1245], ["N", 0.6667, 0.1667, 0.1245], ["N", 0.8333, 0.5, 0.1245], ["N", 0.0, 0.8333, 0.1245], ["N", 1.0, 0.3333, 0.1245], ["Ga", 0.1667, 0.6667, 0.1663], ["Ga", 0.3333, 1.0, 0.1663], ["Ga", 0.1667, 0.1667, 0.1663], ["Ga", 0.3333, 0.5, 0.1663], ["Ga", 0.5, 0.8333, 0.1663], ["Ga", 0.5, 0.3333, 0.1663], ["Ga", 0.6667, 0.6667, 0.1663], ["Ga", 0.8333, 1.0, 0.1663], ["Ga", 0.6667, 0.1667, 0.1663], ["Ga", 0.8333, 0.5, 0.1663], ["Ga", 0.0, 0.8333, 0.1663], ["Ga", 1.0, 0.3333, 0.1663], ["N", 0.0, 0.5, 0.18], ["N", 0.1667, 0.8333, 0.18], ["N", 0.0, 0.0, 0.18], ["N", 0.1667, 0.3333, 0.18], ["N", 0.3333, 0.6667, 0.18], ["N", 0.3333, 0.1667, 0.18], ["N", 0.5, 0.5, 0.18], ["N", 0.6667, 0.8333, 0.18], ["N", 0.5, 0.0, 0.18], ["N", 0.6667, 0.3333, 0.18], ["N", 0.8333, 0.6667, 0.18], ["N", 0.8333, 0.1667, 0.18], ["Ga", 0.0, 0.5, 0.2217], ["Ga", 0.1667, 0.8333, 0.2217], ["Ga", 0.0, 0.0, 0.2217], ["Ga", 0.1667, 0.3333, 0.2217], ["Ga", 0.3333, 0.6667, 0.2217], ["Ga", 0.3333, 0.1667, 0.2217], ["Ga", 0.5, 0.5, 0.2217], ["Ga", 0.6667, 0.8333, 0.2217], ["Ga", 0.5, 0.0, 0.2217], ["Ga", 0.6667, 0.3333, 0.2217], ["Ga", 0.8333, 0.6667, 0.2217], ["Ga", 0.8333, 0.1667, 0.2217], ["N", 0.1667, 0.6667, 0.2354], ["N", 0.3333, 1.0, 0.2354], ["N", 0.1667, 0.1667, 0.2354], ["N", 0.3333, 0.5, 0.2354], ["N", 0.5, 0.8333, 0.2354], ["N", 0.5, 0.3333, 0.2354], ["N", 0.6667, 0.6667, 0.2354], ["N", 0.8333, 1.0, 0.2354], ["N", 0.6667, 0.1667, 0.2354], ["N", 0.8333, 0.5, 0.2354], ["N", 0.0, 0.8333, 0.2354], ["N", 1.0, 0.3333, 0.2354], ["H", 0.3333, 1.0, 0.2572], ["H", 0.1667, 0.1667, 0.2572], ["H", 0.3333, 0.5, 0.2572], ["H", 0.5, 0.8333, 0.2572], ["H", 0.6667, 0.6667, 0.2572], ["H", 0.6667, 0.1667, 0.2572], ["H", 0.8333, 0.5, 0.2572], ["H", 0.0, 0.8333, 0.2572], ["H", 1.0, 0.3333, 0.2572], ["O", 0.3479, 0.1679, 0.6336], ["Y", 0.2667, 0.4842, 0.6625], ["Y", 0.1187, 0.0587, 0.864], ["N", 0.8366, 0.1699, 0.7951], ["O", 0.7865, 0.1064, 0.9599], ["Y", 0.5603, 0.968, 0.8737], ["Si", 0.5299, 0.9713, 0.7567], ["O", 0.3837, 0.5196, 0.769], ["N", 0.0436, 0.8426, 0.8757], ["N", 0.0359, 0.004, 0.9541], ["Si", 0.4549, 0.6865, 0.8492], ["Y", 0.176, 0.5999, 0.8757], ["Y", 0.3387, 0.8235, 0.6714], ["O", 0.5917, 0.8343, 0.8388], ["N", 0.2959, 0.3015, 0.8749], ["Si", 0.8154, 0.202, 0.76], ["Si", 0.6752, 0.9763, 0.6509], ["O", 0.8148, 0.1196, 0.6384], ["Si", 0.1878, 0.3134, 0.9007], ["O", 0.6084, 0.6598, 0.7165], ["Y", 0.0452, 0.8271, 0.9212], ["N", 0.641, 0.1468, 0.7547], ["N", 0.4663, 0.5411, 0.8451], ["N", 0.5274, 0.9804, 0.6451], ["O", 0.0068, 0.3846, 0.8568], ["O", 0.9719, 0.5073, 0.6355], ["O", 0.6687, 0.5124, 0.6857], ["O", 0.9263, 0.7784, 0.7199], ["N", 0.137, 0.8983, 0.7714], ["O", 0.2025, 0.0813, 0.8185], ["Si", 0.9665, 0.7239, 0.8509], ["O", 0.8401, 0.6054, 0.9242], ["O", 0.6963, 0.3738, 0.6418], ["O", 0.9926, 0.8119, 0.8188], ["N", 0.9643, 0.0142, 0.786], ["N", 0.1319, 0.3335, 0.7949], ["O", 0.648, 0.9817, 0.9154], ["Y", 0.4323, 0.6858, 0.7358], ["O", 0.8025, 0.7985, 0.9064], ["Si", 0.2064, 0.1188, 0.942], ["Si", 0.3687, 0.0634, 0.8918], ["N", 0.0322, 0.0583, 0.707], ["N", 0.9877, 0.1359, 0.838], ["O", 0.2863, 0.6392, 0.9605], ["Si", 0.9917, 0.6877, 0.7053], ["O", 0.5022, 0.9952, 0.9623], ["Y", 0.7266, 0.9067, 0.7999], ["O", 0.675, 0.842, 0.6342], ["O", 0.175, 0.5009, 0.7441], ["O", 0.4455, 0.9157, 0.7871], ["Si", 0.2231, 0.0289, 0.6496], ["Si", 0.4701, 0.4319, 0.8718], ["O", 0.7703, 0.1612, 0.8645], ["Si", 0.2242, 0.4032, 0.7644], ["Y", 0.6093, 0.33, 0.7651], ["Y", 0.2537, 0.8217, 0.8113], ["O", 0.3122, 0.6741, 0.8352], ["O", 0.9991, 0.5267, 0.9592], ["Si", 0.9877, 0.1662, 0.8019], ["N", 0.7982, 0.6064, 0.863], ["Si", 0.05, 0.525, 0.7544], ["O", 0.8222, 0.6493, 0.6384], ["N", 0.6263, 0.8243, 0.958], ["Si", 0.7495, 0.6372, 0.8964], ["Y", 0.9944, 0.1375, 0.6636], ["O", 0.0096, 0.6125, 0.7337], ["Si", 0.0811, 0.9664, 0.7967], ["Y", 0.3105, 0.3228, 0.8202], ["Y", 0.815, 0.9282, 0.7241], ["Y", 0.5103, 0.3276, 0.9371], ["Si", 0.1602, 0.6619, 0.9491], ["N", 0.343, 0.1635, 0.963], ["O", 0.7299, 0.946, 0.6818], ["O", 0.2229, 0.2724, 0.9325], ["Y", 0.4685, 0.6347, 0.9294], ["N", 0.2287, 0.0481, 0.9106], ["O", 0.2124, 0.8833, 0.6385], ["O", 0.1038, 0.319, 0.6933], ["N", 0.7082, 0.3837, 0.9606], ["Y", 0.9573, 0.4283, 0.8125], ["O", 0.2981, 0.6639, 0.6378], ["Si", 0.0575, 0.2113, 0.7211], ["N", 0.3548, 0.9605, 0.8641], ["O", 0.8576, 0.3896, 0.9111], ["Y", 0.8652, 0.0072, 0.9248], ["O", 0.1483, 0.8023, 0.6964], ["O", 0.4937, 0.3558, 0.7211], ["O", 0.4874, 0.3549, 0.7963], ["O", 0.9044, 0.3816, 0.7607], ["O", 0.7913, 0.4772, 0.7994], ["O", 0.5459, 0.3595, 0.8539], ["O", 0.737, 0.7197, 0.7911], ["O", 0.6289, 0.8886, 0.7562], ["Y", 0.4936, 0.3126, 0.6684], ["O", 0.9121, 0.5654, 0.6825], ["Si", 0.6223, 0.5167, 0.7184], ["O", 0.487, 0.4998, 0.9603], ["Y", 0.904, 0.6908, 0.7717], ["N", 0.0147, 0.1853, 0.8938], ["O", 0.2901, 0.0756, 0.6815], ["O", 0.4391, 0.7233, 0.8833], ["O", 0.0714, 0.0142, 0.6395], ["N", 0.468, 0.4862, 0.6455], ["Si", 0.9416, 0.2146, 0.8634], ["Si", 0.8428, 0.4644, 0.9386], ["Si", 0.6259, 0.9755, 0.9498], ["O", 0.4231, 0.8884, 0.7302], ["O", 0.7272, 0.5317, 0.7438], ["O", 0.047, 0.6366, 0.8416], ["O", 0.149, 0.6865, 0.9159], ["N", 0.5707, 0.5203, 0.9016], ["N", 0.5303, 0.1827, 0.9016], ["Si", 0.8476, 0.521, 0.6502], ["O", 0.0912, 0.6104, 0.7844], ["N", 0.8977, 0.1602, 0.7351], ["Y", 0.167, 0.98, 0.7237], ["O", 0.1948, 0.2757, 0.7426], ["Y", 0.6459, 0.6758, 0.6646], ["Y", 0.6526, 0.5409, 0.8209], ["Y", 0.712, 0.3266, 0.876], ["O", 0.1571, 0.7959, 0.9629], ["O", 0.1328, 0.3043, 0.6356], ["O", 0.2328, 0.4769, 0.9049], ["O", 0.3727, 0.6619, 0.6921]]}, "structure_after_r2scan": {"lattice_angstrom": [[9.567, 5.524, 0.0], [-9.567, 5.524, 0.0], [0.0, 0.0, 46.853]], "sites_fractional": [["Ga", 0.0003, 0.5013, 0.5978], ["Ga", 0.1745, 0.837, 0.5992], ["Ga", 0.013, 0.0019, 0.5984], ["Ga", 0.1645, 0.3303, 0.5972], ["Ga", 0.332, 0.67, 0.5997], ["Ga", 0.3422, 0.1715, 0.5946], ["Ga", 0.4914, 0.4976, 0.6043], ["Ga", 0.6681, 0.8321, 0.5956], ["Ga", 0.504, 0.9992, 0.604], ["Ga", 0.6727, 0.3393, 0.6001], ["Ga", 0.8344, 0.6669, 0.5979], ["Ga", 0.8349, 0.166, 0.5985], ["N", 0.1661, 0.669, 0.5849], ["N", 0.3421, 0.0013, 0.5849], ["N", 0.1718, 0.1678, 0.5836], ["N", 0.3316, 0.5015, 0.5859], ["N", 0.5004, 0.8349, 0.5852], ["N", 0.5081, 0.3424, 0.5859], ["N", 0.6635, 0.6618, 0.586], ["N", 0.8428, 0.0012, 0.5853], ["N", 0.6674, 0.1683, 0.5871], ["N", 0.8338, 0.5009, 0.584], ["N", 0.0052, 0.8337, 0.5857], ["N", 0.9976, 0.3328, 0.5847], ["Ga", 0.1668, 0.6672, 0.5435], ["Ga", 0.3354, 0.9992, 0.5436], ["Ga", 0.1668, 0.1668, 0.5425], ["Ga", 0.3343, 0.501, 0.5443], ["Ga", 0.4988, 0.834, 0.5439], ["Ga", 0.5028, 0.3368, 0.544], ["Ga", 0.6651, 0.6644, 0.544], ["Ga", 0.8353, 0.0006, 0.5434], ["Ga", 0.6655, 0.1665, 0.5446], ["Ga", 0.8329, 0.4996, 0.5431], ["Ga", 0.0009, 0.8332, 0.5436], ["Ga", 0.9994, 0.3334, 0.5433], ["N", 0.0, 0.5, 0.5298], ["N", 0.1667, 0.8333, 0.5298], ["N", 0.0, 0.0, 0.5298], ["N", 0.1667, 0.3333, 0.5298], ["N", 0.3333, 0.6667, 0.5298], ["N", 0.3333, 0.1667, 0.5298], ["N", 0.5, 0.5, 0.5298], ["N", 0.6667, 0.8333, 0.5298], ["N", 0.5, 0.0, 0.5298], ["N", 0.6667, 0.3333, 0.5298], ["N", 0.8333, 0.6667, 0.5298], ["N", 0.8333, 0.1667, 0.5298], ["Ga", 0.0, 0.5, 0.488], ["Ga", 0.1667, 0.8333, 0.488], ["Ga", 0.0, 0.0, 0.488], ["Ga", 0.1667, 0.3333, 0.488], ["Ga", 0.3333, 0.6667, 0.488], ["Ga", 0.3333, 0.1667, 0.488], ["Ga", 0.5, 0.5, 0.488], ["Ga", 0.6667, 0.8333, 0.488], ["Ga", 0.5, 0.0, 0.488], ["Ga", 0.6667, 0.3333, 0.488], ["Ga", 0.8333, 0.6667, 0.488], ["Ga", 0.8333, 0.1667, 0.488], ["N", 0.1667, 0.6667, 0.4743], ["N", 0.3333, 1.0, 0.4743], ["N", 0.1667, 0.1667, 0.4743], ["N", 0.3333, 0.5, 0.4743], ["N", 0.5, 0.8333, 0.4743], ["N", 0.5, 0.3333, 0.4743], ["N", 0.6667, 0.6667, 0.4743], ["N", 0.8333, 1.0, 0.4743], ["N", 0.6667, 0.1667, 0.4743], ["N", 0.8333, 0.5, 0.4743], ["N", 0.0, 0.8333, 0.4743], ["N", 1.0, 0.3333, 0.4743], ["Ga", 0.1667, 0.6667, 0.4325], ["Ga", 0.3333, 1.0, 0.4325], ["Ga", 0.1667, 0.1667, 0.4325], ["Ga", 0.3333, 0.5, 0.4325], ["Ga", 0.5, 0.8333, 0.4325], ["Ga", 0.5, 0.3333, 0.4325], ["Ga", 0.6667, 0.6667, 0.4325], ["Ga", 0.8333, 1.0, 0.4325], ["Ga", 0.6667, 0.1667, 0.4325], ["Ga", 0.8333, 0.5, 0.4325], ["Ga", 0.0, 0.8333, 0.4325], ["Ga", 1.0, 0.3333, 0.4325], ["N", 0.0, 0.5, 0.4189], ["N", 0.1667, 0.8333, 0.4189], ["N", 0.0, 0.0, 0.4189], ["N", 0.1667, 0.3333, 0.4189], ["N", 0.3333, 0.6667, 0.4189], ["N", 0.3333, 0.1667, 0.4189], ["N", 0.5, 0.5, 0.4189], ["N", 0.6667, 0.8333, 0.4189], ["N", 0.5, 0.0, 0.4189], ["N", 0.6667, 0.3333, 0.4189], ["N", 0.8333, 0.6667, 0.4189], ["N", 0.8333, 0.1667, 0.4189], ["Ga", 0.0, 0.5, 0.3771], ["Ga", 0.1667, 0.8333, 0.3771], ["Ga", 0.0, 0.0, 0.3771], ["Ga", 0.1667, 0.3333, 0.3771], ["Ga", 0.3333, 0.6667, 0.3771], ["Ga", 0.3333, 0.1667, 0.3771], ["Ga", 0.5, 0.5, 0.3771], ["Ga", 0.6667, 0.8333, 0.3771], ["Ga", 0.5, 0.0, 0.3771], ["Ga", 0.6667, 0.3333, 0.3771], ["Ga", 0.8333, 0.6667, 0.3771], ["Ga", 0.8333, 0.1667, 0.3771], ["N", 0.1667, 0.6667, 0.3635], ["N", 0.3333, 1.0, 0.3635], ["N", 0.1667, 0.1667, 0.3635], ["N", 0.3333, 0.5, 0.3635], ["N", 0.5, 0.8333, 0.3635], ["N", 0.5, 0.3333, 0.3635], ["N", 0.6667, 0.6667, 0.3635], ["N", 0.8333, 1.0, 0.3635], ["N", 0.6667, 0.1667, 0.3635], ["N", 0.8333, 0.5, 0.3635], ["N", 0.0, 0.8333, 0.3635], ["N", 1.0, 0.3333, 0.3635], ["H", 0.3333, 1.0, 0.3417], ["H", 0.1667, 0.1667, 0.3417], ["H", 0.3333, 0.5, 0.3417], ["H", 0.5, 0.8333, 0.3417], ["H", 0.6667, 0.6667, 0.3417], ["H", 0.6667, 0.1667, 0.3417], ["H", 0.8333, 0.5, 0.3417], ["H", 0.0, 0.8333, 0.3417], ["H", 1.0, 0.3333, 0.3417], ["Ga", 0.9966, 0.5005, 0.0006], ["Ga", 0.1668, 0.8338, 0.0012], ["Ga", 0.0028, 0.0008, 0.9939], ["Ga", 0.1664, 0.3308, 0.0052], ["Ga", 0.3314, 0.6671, 0.9999], ["Ga", 0.3358, 0.1676, 0.0004], ["Ga", 0.4976, 0.4962, 0.9979], ["Ga", 0.6603, 0.8287, 0.9968], ["Ga", 0.4947, 0.9997, 0.0008], ["Ga", 0.67, 0.3367, 0.998], ["Ga", 0.8297, 0.6635, 0.0059], ["Ga", 0.8233, 0.1552, 0.9981], ["N", 0.1636, 0.6632, 0.0142], ["N", 0.3298, 0.9976, 0.0149], ["N", 0.1623, 0.1632, 0.0138], ["N", 0.3316, 0.5001, 0.0133], ["N", 0.4955, 0.8307, 0.0141], ["N", 0.5042, 0.3363, 0.0139], ["N", 0.6631, 0.6648, 0.013], ["N", 0.8345, 0.9948, 0.0119], ["N", 0.6661, 0.1682, 0.0134], ["N", 0.8359, 0.5008, 0.0153], ["N", 0.9982, 0.8341, 0.0125], ["N", 0.9947, 0.3294, 0.0109], ["Ga", 0.1669, 0.6666, 0.0556], ["Ga", 0.3338, 1.0, 0.0558], ["Ga", 0.1657, 0.1642, 0.0554], ["Ga", 0.3348, 0.5015, 0.0556], ["Ga", 0.4999, 0.8334, 0.0551], ["Ga", 0.5012, 0.3342, 0.0548], ["Ga", 0.6645, 0.667, 0.0552], ["Ga", 0.8339, 0.9986, 0.0536], ["Ga", 0.6665, 0.1672, 0.0548], ["Ga", 0.8329, 0.4987, 0.0565], ["Ga", 0.0009, 0.8356, 0.0551], ["Ga", 0.9975, 0.332, 0.0552], ["N", 0.0, 0.5, 0.0691], ["N", 0.1667, 0.8333, 0.0691], ["N", 0.0, 0.0, 0.0691], ["N", 0.1667, 0.3333, 0.0691], ["N", 0.3333, 0.6667, 0.0691], ["N", 0.3333, 0.1667, 0.0691], ["N", 0.5, 0.5, 0.0691], ["N", 0.6667, 0.8333, 0.0691], ["N", 0.5, 0.0, 0.0691], ["N", 0.6667, 0.3333, 0.0691], ["N", 0.8333, 0.6667, 0.0691], ["N", 0.8333, 0.1667, 0.0691], ["Ga", 0.0, 0.5, 0.1109], ["Ga", 0.1667, 0.8333, 0.1109], ["Ga", 0.0, 0.0, 0.1109], ["Ga", 0.1667, 0.3333, 0.1109], ["Ga", 0.3333, 0.6667, 0.1109], ["Ga", 0.3333, 0.1667, 0.1109], ["Ga", 0.5, 0.5, 0.1109], ["Ga", 0.6667, 0.8333, 0.1109], ["Ga", 0.5, 0.0, 0.1109], ["Ga", 0.6667, 0.3333, 0.1109], ["Ga", 0.8333, 0.6667, 0.1109], ["Ga", 0.8333, 0.1667, 0.1109], ["N", 0.1667, 0.6667, 0.1245], ["N", 0.3333, 1.0, 0.1245], ["N", 0.1667, 0.1667, 0.1245], ["N", 0.3333, 0.5, 0.1245], ["N", 0.5, 0.8333, 0.1245], ["N", 0.5, 0.3333, 0.1245], ["N", 0.6667, 0.6667, 0.1245], ["N", 0.8333, 1.0, 0.1245], ["N", 0.6667, 0.1667, 0.1245], ["N", 0.8333, 0.5, 0.1245], ["N", 0.0, 0.8333, 0.1245], ["N", 1.0, 0.3333, 0.1245], ["Ga", 0.1667, 0.6667, 0.1663], ["Ga", 0.3333, 1.0, 0.1663], ["Ga", 0.1667, 0.1667, 0.1663], ["Ga", 0.3333, 0.5, 0.1663], ["Ga", 0.5, 0.8333, 0.1663], ["Ga", 0.5, 0.3333, 0.1663], ["Ga", 0.6667, 0.6667, 0.1663], ["Ga", 0.8333, 1.0, 0.1663], ["Ga", 0.6667, 0.1667, 0.1663], ["Ga", 0.8333, 0.5, 0.1663], ["Ga", 0.0, 0.8333, 0.1663], ["Ga", 1.0, 0.3333, 0.1663], ["N", 0.0, 0.5, 0.18], ["N", 0.1667, 0.8333, 0.18], ["N", 0.0, 0.0, 0.18], ["N", 0.1667, 0.3333, 0.18], ["N", 0.3333, 0.6667, 0.18], ["N", 0.3333, 0.1667, 0.18], ["N", 0.5, 0.5, 0.18], ["N", 0.6667, 0.8333, 0.18], ["N", 0.5, 0.0, 0.18], ["N", 0.6667, 0.3333, 0.18], ["N", 0.8333, 0.6667, 0.18], ["N", 0.8333, 0.1667, 0.18], ["Ga", 0.0, 0.5, 0.2217], ["Ga", 0.1667, 0.8333, 0.2217], ["Ga", 0.0, 0.0, 0.2217], ["Ga", 0.1667, 0.3333, 0.2217], ["Ga", 0.3333, 0.6667, 0.2217], ["Ga", 0.3333, 0.1667, 0.2217], ["Ga", 0.5, 0.5, 0.2217], ["Ga", 0.6667, 0.8333, 0.2217], ["Ga", 0.5, 0.0, 0.2217], ["Ga", 0.6667, 0.3333, 0.2217], ["Ga", 0.8333, 0.6667, 0.2217], ["Ga", 0.8333, 0.1667, 0.2217], ["N", 0.1667, 0.6667, 0.2354], ["N", 0.3333, 1.0, 0.2354], ["N", 0.1667, 0.1667, 0.2354], ["N", 0.3333, 0.5, 0.2354], ["N", 0.5, 0.8333, 0.2354], ["N", 0.5, 0.3333, 0.2354], ["N", 0.6667, 0.6667, 0.2354], ["N", 0.8333, 1.0, 0.2354], ["N", 0.6667, 0.1667, 0.2354], ["N", 0.8333, 0.5, 0.2354], ["N", 0.0, 0.8333, 0.2354], ["N", 1.0, 0.3333, 0.2354], ["H", 0.3333, 1.0, 0.2572], ["H", 0.1667, 0.1667, 0.2572], ["H", 0.3333, 0.5, 0.2572], ["H", 0.5, 0.8333, 0.2572], ["H", 0.6667, 0.6667, 0.2572], ["H", 0.6667, 0.1667, 0.2572], ["H", 0.8333, 0.5, 0.2572], ["H", 0.0, 0.8333, 0.2572], ["H", 1.0, 0.3333, 0.2572], ["O", 0.3521, 0.1705, 0.6338], ["Y", 0.2533, 0.4841, 0.6617], ["Y", 0.1179, 0.0645, 0.8627], ["N", 0.8327, 0.1756, 0.7938], ["O", 0.7866, 0.1115, 0.9595], ["Y", 0.5576, 0.9735, 0.8732], ["Si", 0.5269, 0.9764, 0.7538], ["O", 0.3813, 0.5246, 0.7688], ["N", 0.0416, 0.8498, 0.8748], ["N", 0.0343, 0.0086, 0.9534], ["Si", 0.4507, 0.6923, 0.8485], ["Y", 0.1703, 0.6021, 0.8747], ["Y", 0.3475, 0.8326, 0.6728], ["O", 0.5859, 0.8407, 0.8376], ["N", 0.2931, 0.3079, 0.8741], ["Si", 0.8126, 0.2069, 0.7587], ["Si", 0.6754, 0.9806, 0.6511], ["O", 0.8154, 0.1203, 0.6379], ["Si", 0.1851, 0.3182, 0.8999], ["O", 0.6141, 0.6678, 0.72], ["Y", 0.0485, 0.8341, 0.9198], ["N", 0.6384, 0.1513, 0.7525], ["N", 0.464, 0.5481, 0.8442], ["N", 0.5283, 0.9849, 0.6446], ["O", 0.0031, 0.3889, 0.8559], ["O", 0.9708, 0.4979, 0.6361], ["O", 0.6648, 0.5314, 0.6844], ["O", 0.9286, 0.7827, 0.7188], ["N", 0.1315, 0.9011, 0.7705], ["O", 0.1984, 0.0852, 0.8172], ["Si", 0.9631, 0.7301, 0.8503], ["O", 0.8395, 0.6142, 0.9236], ["O", 0.695, 0.3784, 0.6415], ["O", 0.9868, 0.8174, 0.8181], ["N", 0.9603, 0.0196, 0.7845], ["N", 0.1284, 0.3375, 0.7938], ["O", 0.6457, 0.9836, 0.9151], ["Y", 0.4367, 0.6902, 0.7364], ["O", 0.7951, 0.8025, 0.9054], ["Si", 0.2051, 0.1241, 0.9411], ["Si", 0.3713, 0.0755, 0.8906], ["N", 0.0316, 0.0625, 0.7067], ["N", 0.9827, 0.1399, 0.8368], ["O", 0.2851, 0.6438, 0.9601], ["Si", 0.989, 0.6879, 0.7043], ["O", 0.5021, 0.9984, 0.962], ["Y", 0.724, 0.9097, 0.7993], ["O", 0.6725, 0.8428, 0.6349], ["O", 0.1759, 0.5081, 0.743], ["O", 0.4309, 0.9149, 0.7827], ["Si", 0.2263, 0.0315, 0.6496], ["Si", 0.4666, 0.4377, 0.8708], ["O", 0.7675, 0.1659, 0.8641], ["Si", 0.2219, 0.4086, 0.7637], ["Y", 0.6095, 0.3349, 0.7647], ["Y", 0.252, 0.8319, 0.8109], ["O", 0.3077, 0.6799, 0.8345], ["O", 0.9983, 0.5313, 0.9586], ["Si", 0.9831, 0.1708, 0.8009], ["N", 0.7954, 0.6114, 0.8623], ["Si", 0.0495, 0.5297, 0.7537], ["O", 0.8389, 0.6545, 0.6371], ["N", 0.627, 0.8288, 0.9579], ["Si", 0.7469, 0.6425, 0.8955], ["Y", 0.9924, 0.1364, 0.6637], ["O", 0.015, 0.6201, 0.7328], ["Si", 0.0756, 0.9702, 0.7957], ["Y", 0.3094, 0.3284, 0.819], ["Y", 0.8173, 0.9317, 0.7253], ["Y", 0.5083, 0.3339, 0.936], ["Si", 0.159, 0.6663, 0.9485], ["N", 0.3415, 0.1706, 0.9624], ["O", 0.7254, 0.9504, 0.6824], ["O", 0.2199, 0.2766, 0.9316], ["Y", 0.4706, 0.6428, 0.9281], ["N", 0.2299, 0.0552, 0.9097], ["O", 0.2174, 0.8873, 0.6383], ["O", 0.0991, 0.3216, 0.6926], ["N", 0.7078, 0.3956, 0.9604], ["Y", 0.9539, 0.4319, 0.8117], ["O", 0.2987, 0.6703, 0.6381], ["Si", 0.0558, 0.2155, 0.7207], ["N", 0.3591, 0.9757, 0.8624], ["O", 0.8553, 0.3993, 0.9102], ["Y", 0.8643, 0.0117, 0.9235], ["O", 0.145, 0.7993, 0.6941], ["O", 0.4996, 0.364, 0.7204], ["O", 0.4857, 0.3616, 0.7951], ["O", 0.903, 0.3866, 0.7594], ["O", 0.788, 0.48, 0.7989], ["O", 0.5418, 0.3654, 0.8527], ["O", 0.734, 0.7237, 0.7893], ["O", 0.6256, 0.8943, 0.7553], ["Y", 0.4965, 0.323, 0.6685], ["O", 0.9034, 0.5594, 0.6829], ["Si", 0.6286, 0.5252, 0.7183], ["O", 0.4843, 0.5064, 0.9597], ["Y", 0.9041, 0.6929, 0.7714], ["N", 0.0123, 0.1905, 0.8929], ["O", 0.2899, 0.0764, 0.6817], ["O", 0.4359, 0.7287, 0.8826], ["O", 0.0749, 0.0175, 0.6393], ["N", 0.4562, 0.4855, 0.645], ["Si", 0.9384, 0.2188, 0.8625], ["Si", 0.8415, 0.4735, 0.9379], ["Si", 0.6265, 0.9792, 0.9495], ["O", 0.4276, 0.8935, 0.7259], ["O", 0.7365, 0.5339, 0.7422], ["O", 0.044, 0.6435, 0.8408], ["O", 0.1492, 0.6915, 0.9153], ["N", 0.5683, 0.5252, 0.9005], ["N", 0.5315, 0.1927, 0.9013], ["Si", 0.8497, 0.5224, 0.6499], ["O", 0.0878, 0.6141, 0.7838], ["N", 0.8958, 0.1642, 0.7342], ["Y", 0.1611, 0.9765, 0.723], ["O", 0.1952, 0.2839, 0.7415], ["Y", 0.6044, 0.6809, 0.669], ["Y", 0.6506, 0.5466, 0.8201], ["Y", 0.7098, 0.3341, 0.8749], ["O", 0.1564, 0.8, 0.9625], ["O", 0.1305, 0.3028, 0.6352], ["O", 0.2279, 0.4808, 0.904], ["O", 0.4049, 0.669, 0.6895]]}, "definitions": "The barrier for holes is the channel's valence edge less the insulator's, and that for electrons is the insulator's conduction edge less the channel's. By our own rule, the glass's valence edge passes over one filled level for every 20 anions, which in oxides usually puts it 0.2 to 0.7 eV under the highest, and with nitrogen can put it further. Its conduction edge passes over up to as many empty levels that are spread over fewer than ten atoms.", "run_times": ["r²SCAN and HSE06 on the channel's crystal (4 atoms): 11 s on 16 vCPUs (Intel Xeon).", "melt, quench and vibrations of the glass with PET-MAD, 6 runs (111 atoms): 2,288 to 2,747 s each on 4 vCPUs (AMD EPYC).", "r²SCAN relaxation of the glass in the DFT code, 6 runs (111 atoms): 110 to 552 s each on 16 vCPUs (AMD EPYC, Intel Xeon).", "levels of the glass in the DFT code, once with HSE06 and twice with dielectric-dependent PBE0, 6 runs (111 atoms): 171 to 619 s each on 16 vCPUs (AMD EPYC, Intel Xeon).", "melt and quench of the insulator on the channel with PET-MAD, 10 runs (292 atoms): 843 to 2,122 s each on 16 vCPUs (AMD EPYC, Intel Xeon).", "r²SCAN relaxation of the stack in the DFT code, 10 runs (382 atoms): 373 to 959 s each on 16 vCPUs (AMD EPYC, Intel Xeon)."]}